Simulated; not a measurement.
{"formula": "CaNi4Si4", "space_group": "I4/m", "property": "relaxed structure and formation energy", "method": {"name": "r²SCAN", "program": "dft", "known_error": "On alloys and other crystals with few anions or none in our tests, it missed measured formation enthalpies by 0.05 eV per atom and volumes by 1.5% on average. Its competing phases and elements may have used any of our builds. Put on one zero, their energies agreed within 0.13 meV per atom in nine of ten, but about one magnetic run in fifty ended in another state."}, "notes": ["A learned potential took the relaxation's first steps, and DFT finished it. No distortion of lower symmetry was looked for, except any that an order of spins or orbitals brings, so the crystal may be unstable against one.", "The hull is built from a list of measured and predicted phases of these elements, in the same method. Most of those were relaxed by a learned potential and then loosely by DFT, which in a few left the potential's cell as it was.", "In our tests the cohesive energies of 22 transition metals missed by 0.4 eV per atom on average, and a compound carries its elements' errors in proportion.", "The states at the Fermi level are averaged over about 0.1 eV.", "The formation energy is relative to fcc Ca, ferromagnetic fcc Ni and diamond Si.", "Our list of phases has no other structure of this formula, so none was compared."], "values": {"formation_energy_eV_per_atom": -0.53, "energy_above_hull_meV_per_atom": 44, "cohesive_energy_eV_per_atom": 4.9, "band_gap_eV": 0.0, "states_at_fermi_level_per_eV_per_atom": 0.16, "unenhanced_sommerfeld_coefficient_mJ_per_K2_per_mol_of_atoms": 0.38, "density_g_per_cm3": 4.93, "volume_Å3_per_atom": 14.49, "magnetic_order": "none", "dimensions_of_bonding": 3, "is_polar": false, "nearest_neighbours_Å": {"Ni–Si": 2.26, "Ca–Ni": 2.95}, "neighbours": {"Ca": "12 Ni (4 at 2.95 and 8 at 3.51 Å) and 4 Si at 3.15 Å", "Ni": "5 Si at 2.26 to 2.42 Å, 2 Ni at 2.64 Å and 3 Ca (1 at 2.95 and 2 at 3.51 Å)", "Si": "5 Ni at 2.26 to 2.42 Å, 5 Si (1 at 2.52 and 4 at 2.78 Å) and 1 Ca at 3.15 Å"}, "lowest_mixture_of_other_formulas": [{"formula": "CaNi2Si2", "space_group": "I4/mmm", "share_of_atoms": 0.556, "formation_energy_eV_per_atom": -0.653, "structure_is_from": "the Materials Project"}, {"formula": "NiSi", "space_group": "Pnma", "share_of_atoms": 0.444, "formation_energy_eV_per_atom": -0.475, "structure_is_from": "the Materials Project"}], "energy_above_that_mixture_meV_per_atom": 44}, "structure": {"cell": {"a": 7.813, "c": 4.274}, "sites": [["Ca", "2a", 0, 0, 0], ["Ni", "8h", 0.1884, 0.3271, 0], ["Si", "8h", 0.1151, 0.6131, 0]], "relaxed_in": "r²SCAN", "before_relaxation": {"source": "a calculated one from the Alexandria database", "space_group": "I4/m", "cell": {"a": 7.875, "c": 4.32}, "sites": [["Ca", "2a", 0, 0, 0], ["Ni", "8h", 0.189, 0.328, 0], ["Si", "8h", 0.1147, 0.6139, 0]]}}, "notes_on_the_results": {"notes": ["The relaxed crystal is itself among the listed phases, one from Alexandria.", "No lower state came from starting with parallel spins.", "Its electrons could fill whole bands, but these overlap the next by at least 0.87 eV."]}, "run_times": {"relaxation_and_ground_state": ["The learned potential PET-OMat, first guess at the structure, which DFT may not use (9 atoms): 9 s on 4 vCPUs (AMD EPYC).", "r²SCAN single point, 5 runs (9 atoms): from 5 s (256 k-points, light settings) to 11 s (256 k-points, spin-polarised, light settings) on 4 vCPUs, summing to 39 s.", "r²SCAN relaxation (9 atoms, 320 k-points, 5 steps): 12 s on 4 vCPUs (AMD EPYC 9R45).", "r²SCAN single point with band energies (9 atoms, 375 k-points, bands at 282 k-points): 18 s on 4 vCPUs (AMD EPYC).", "Together these used 5.2 vCPU-minutes."]}}